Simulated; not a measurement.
{"formula": "Cs2HgUCl6", "space_group": "P2_1/m", "property": "Bader charges", "method": {"name": "r²SCAN+rVV10, with Bader's analysis of the density", "program": "our DFT code", "known_error": "In our tests on over 100 crystals, our DFT code's and VASP's mean charges of an element differed by 0.01 e in the median, and by about 0.3 e at most, in perchlorates, where our DFT code's match a calculation with all the electrons."}, "notes": ["A Bader charge is not an oxidation state: in a salt it's usually smaller, and in an alloy it also counts how the atoms share the space.", "Our own script averages the atoms' charges, and gives any maximum of the density on a bond between two like atoms of a non-metal or metalloid to those atoms.", "The values leave out spin–orbit coupling.", "The remaining notes are on the crystal's structure and ground state.", "The ground state's moments on uranium are the spins alone, without the orbital moments that spin–orbit coupling brings. The real moments on uranium, and their order, may be quite different, or they may vanish.", "r²SCAN puts the filled 5f levels of uranium too high and the empty ones too low, so the real gap may be much wider than r²SCAN's, as it was by 1.5 to 2 eV in our tests of three dioxides.", "With spin–orbit coupling a gap in r²SCAN+rVV10 is usually too narrow, so it needn't be nearer the real one than the gap without.", "r²SCAN+rVV10 can choose the wrong magnetic order, or give one to a crystal that really has none."], "caution": "The crystal's structure or ground state is in some doubt; see the notes after the results.", "values": {"mean_charges_e": {"Cs": 0.88, "Hg": 0.02, "U": 2.37, "Cl": -0.69}, "mean_basin_volumes_Å3": {"Cs": 38.7, "Hg": 43.8, "U": 18.7, "Cl": 33.0}}, "structure": {"cell": {"a": 8.955, "b": 7.288, "c": 11.357, "beta": 105.99}, "sites": [["Cs", "2e", 0.2007, 0.25, 0.0582], ["Cs", "2e", 0.2337, 0.25, 0.5489], ["Hg", "2e", 0.6305, 0.25, 0.1644], ["U", "2e", 0.8032, 0.25, 0.7041], ["Cl", "2e", 0.8037, 0.25, 0.9364], ["Cl", "2e", 0.8195, 0.25, 0.4768], ["Cl", "4f", 0.0238, 0.0009, 0.7568], ["Cl", "4f", 0.4089, 0.0057, 0.3359]], "relaxed_in": "r²SCAN+rVV10", "starting_structure": "a calculated one from the Alexandria database"}, "ground_state": {"method": "r²SCAN+rVV10", "program": "our DFT code", "energy_above_hull_meV_per_atom": 82, "magnetic_order": "ferromagnetic", "kind_of_order_is_decided_in_this_method": false}, "notes_on_the_results": {"notes": ["The basins leave out 5% of the cell, where the density is under 0.001 electrons per bohr³.", "The remaining notes are on the crystal's structure and ground state.", "The crystal's relaxation began in space group Pmmn with 20 atoms in the primitive cell, and didn't keep that symmetry.", "A partly filled 5f shell has several states in r²SCAN, and a calculation can end in one that is up to 0.1 eV per atom above the lowest, with another gap and another ranking of the magnetic orders. An order of the 5f electrons can distort a crystal far more here than it really does: in our tests it strained a cubic one by 3.5%. In our tests against measurement, r²SCAN bound uranium's fluorides and chlorides too strongly, by 0.06 to 0.24 eV per atom, and most at its highest valences.", "The magnetic order is undecided, since an order that lay near or below parallel spins in rougher runs has no final run on this structure."]}, "run_times": {"this_property": ["Our DFT code, r²SCAN+rVV10 single point with Bader charges (40 atoms, 24 k-points, spin-polarised): 6.4 min on 16 vCPUs (Intel Xeon)."]}}